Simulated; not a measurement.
{"formula": "MnSnF6", "space_group": "R-3", "property": "shifts of the vibrations at Γ with pressure", "method": {"name": "harmonic modes at Γ, from force constants by displacements in r²SCAN+U, in cells with 2% less and more volume, with the shape and atoms relaxed, in the same magnetic order", "program": "The DFT code, with our own scripts for the modes and their slopes", "known_error": "We haven't tested a magnet's slopes against measurement, but in 14 insulators without moments, half of 62 measured slopes, all under 10 cm⁻¹ per GPa, were met within 0.4."}, "notes": ["A Grüneisen parameter is −d ln ν/d ln V, and a slope is that times the frequency over the bulk modulus, both at zero pressure and 0 K.", "In our tests, two codes' Grüneisen parameters differed by up to 0.15 for lines above 170 cm⁻¹, and mostly by up to 0.4 for those from 90 to 150, and none under 90 was compared. For a line near 90 cm⁻¹ that pressure softens fast, they were −5.9 and −4.4.", "Polar modes are taken at their transverse frequencies.", "The magnetic order lowers the symmetry, and so splits some lines. Their means are given.", "The values leave out spin–orbit coupling.", "The remaining notes are on the crystal's structure and ground state.", "In our tests on five chlorides and bromides, the gap in r²SCAN with a U was up to 1.5 eV too narrow. We have tested no fluoride, whose gap may be several eV too narrow.", "r²SCAN+U can choose the wrong magnetic order, or give one to a crystal that really has none."], "values": {"highest_mode_slope_cm-1_per_GPa": -2.9, "highest_mode_gruneisen_parameter": -0.06, "least_gruneisen_parameter_of_modes_from_50_cm-1": -0.3, "modes": [{"frequency_cm-1": 104, "symmetry": "Eg", "allowed_in": "Raman", "gruneisen_parameter": 3.4, "slope_cm-1_per_GPa": 28.8, "kinetic_energy_and_motion": "F 100%"}, {"frequency_cm-1": 140, "symmetry": "Eu", "allowed_in": "infrared", "gruneisen_parameter": -0.3, "slope_cm-1_per_GPa": -4.0, "kinetic_energy_and_motion": "F 89%"}, {"frequency_cm-1": 157, "symmetry": "Au", "allowed_in": "infrared", "gruneisen_parameter": 0.4, "slope_cm-1_per_GPa": 4.8, "kinetic_energy_and_motion": "F 65%, Mn 34%"}, {"frequency_cm-1": 178, "symmetry": "Eu", "allowed_in": "infrared", "gruneisen_parameter": -0.05, "slope_cm-1_per_GPa": -0.7, "kinetic_energy_and_motion": "F 44%, Mn 36%, Sn 20%"}, {"frequency_cm-1": 184, "symmetry": "Ag", "allowed_in": "Raman", "gruneisen_parameter": 2.73, "slope_cm-1_per_GPa": 40.8, "kinetic_energy_and_motion": "F 100%"}, {"frequency_cm-1": 195, "symmetry": "Au", "allowed_in": "infrared", "gruneisen_parameter": 0.53, "slope_cm-1_per_GPa": 8.4, "kinetic_energy_and_motion": "F 79%, Sn 19%"}, {"frequency_cm-1": 247, "symmetry": "Ag", "allowed_in": "Raman", "gruneisen_parameter": 0.72, "slope_cm-1_per_GPa": 14.5, "kinetic_energy_and_motion": "F 100%"}, {"frequency_cm-1": 262, "symmetry": "Eg", "allowed_in": "Raman", "gruneisen_parameter": 0.58, "slope_cm-1_per_GPa": 12.3, "kinetic_energy_and_motion": "F 100%"}, {"frequency_cm-1": 291, "symmetry": "Eu", "allowed_in": "infrared", "gruneisen_parameter": 0.48, "slope_cm-1_per_GPa": 11.3, "kinetic_energy_and_motion": "F 43%, Mn 33%, Sn 24%; stretches Mn–F"}, {"frequency_cm-1": 295, "symmetry": "Au", "allowed_in": "infrared", "gruneisen_parameter": 0.88, "slope_cm-1_per_GPa": 21.1, "kinetic_energy_and_motion": "Mn 45%, F 33%, Sn 22%; stretches Mn–F"}, {"frequency_cm-1": 460, "symmetry": "Eg", "allowed_in": "Raman", "gruneisen_parameter": 0.08, "slope_cm-1_per_GPa": 3.2, "kinetic_energy_and_motion": "F 100%; stretches Sn–F"}, {"frequency_cm-1": 550, "symmetry": "Eu", "allowed_in": "infrared", "gruneisen_parameter": 0.0, "slope_cm-1_per_GPa": -0.1, "kinetic_energy_and_motion": "F 85%; stretches Sn–F"}, {"frequency_cm-1": 551, "symmetry": "Au", "allowed_in": "infrared", "gruneisen_parameter": 0.07, "slope_cm-1_per_GPa": 3.1, "kinetic_energy_and_motion": "F 83%, Sn 17%; stretches Sn–F"}, {"frequency_cm-1": 597, "symmetry": "Ag", "allowed_in": "Raman", "gruneisen_parameter": -0.06, "slope_cm-1_per_GPa": -2.9, "kinetic_energy_and_motion": "F 100%; stretches Sn–F and Mn–F"}], "bulk_modulus_GPa": 12, "percent_change_of_axes_for_1_percent_of_volume": {"a": 0.57, "c": -0.14}}, "structure": {"cell": {"a": 5.291, "c": 14.319}, "sites": [["Mn", "3a", 0, 0, 0], ["Sn", "3b", 0, 0, 0.5], ["F", "18f", 0.0121, 0.3842, 0.2468]], "relaxed_in": "r²SCAN+U (U = 1.7 eV on Mn)", "starting_structure": "a calculated one from the Materials Project"}, "ground_state": {"method": "r²SCAN+U", "program": "dft", "energy_above_hull_meV_per_atom": 0, "magnetic_order": "antiferromagnetic"}, "notes_on_the_results": {"notes": ["A separate calculation of its harmonic spectrum, by frozen waves, found no imaginary mode at its own wavevectors."]}, "run_times": {"this_property": ["r²SCAN+U relaxation in a fixed cell, 9 runs (16 atoms, 168 k-points, spin-polarised): from 21 s to 52 s (both of those: 4 steps) on 16 vCPUs, summing to 4.8 min.", "r²SCAN+U finite-difference Γ-point phonons with their ground state, 3 runs (16 atoms, 48 k-points, spin-polarised): 2.3 min each on 16 vCPUs (AMD EPYC), summing to 6.8 min.", "Together these used 3.1 vCPU-hours."]}}